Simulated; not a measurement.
{"formula": "Cs3PO3S", "space_group": "P2_1/m", "property": "spin–orbit splittings at the band edges", "method": {"name": "r²SCAN with spin–orbit coupling", "program": "dft", "known_error": "In our tests on 11 semiconductors with no atom heavier than tellurium, r²SCAN's split-off energies were typically 5% under the measured ones (in Carrier and Wei, arXiv:cond-mat/0403409), while its gaps are usually too narrow, and its spin splittings have had only one test against measurement (Sakano et al., arXiv:1205.3005)."}, "notes": ["The bands, and so the gap, were made self-consistent with spin–orbit coupling, with no atom moved.", "The crystal has an inversion, which with time reversal keeps every level twofold, so no band's spins are split.", "The remaining notes are on the crystal's structure and ground state.", "The gap in r²SCAN is typically 20 to 30% too narrow, by our tests."], "structure": {"cell": {"a": 6.788, "b": 6.281, "c": 9.423, "beta": 98.58}, "sites": [["Cs", "2e", 0.1808, 0.25, 0.027], ["Cs", "2e", 0.2465, 0.25, 0.5065], ["Cs", "2e", 0.712, 0.25, 0.241], ["P", "2e", 0.8213, 0.25, 0.7081], ["O", "2e", 0.7163, 0.25, 0.5522], ["O", "4f", 0.0515, 0.5485, 0.2578], ["S", "2e", 0.6015, 0.25, 0.8449]], "relaxed_in": "r²SCAN", "starting_structure": "a guess, made by putting other elements into another crystal's structure, and relaxing or resizing it with learned potentials"}, "values": {"r²SCAN_gap_without_the_coupling_eV": 4.45, "r²SCAN_gap_with_the_coupling_eV": 4.45, "valence_top_at": "Γ", "conduction_bottom_at": "Γ", "valence_spin_splitting_meV": 0, "valence_spin_splitting_coefficient_α_eV_Å": 0, "conduction_spin_splitting_meV": 0, "conduction_spin_splitting_coefficient_α_eV_Å": 0}, "ground_state": {"method": "r²SCAN", "program": "dft", "energy_above_hull_meV_per_atom": 0, "magnetic_order": "none"}, "notes_on_the_results": {"notes": ["Without the coupling, neither edge is a threefold level that lies clear of the other bands, so no split-off energy is given."]}, "run_times": {"this_property": ["r²SCAN+SOC single point with band energies (16 atoms, 24 k-points, with a search for the band edges over many further k-points): 18 s on 16 vCPUs (AMD EPYC)."]}}